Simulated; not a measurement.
{"material": "amorphous SiO₂/largely crystalline HfO₂ with an oxide layer of 75% Be and 25% Ta", "family": "dipole layers between amorphous silica and largely crystalline hafnia", "design": {"dopant": "Be", "codopant": "Ta", "share": 25}, "added_cations_1e14_per_cm2": {"Be": 5.44, "Ta": 1.81}, "method": "Learned potentials made this structure. NEP89 quenched the two films, and PET-MAD relaxed them, and then, with every mass set to 25 u, melted the middle of the stack at 5000 K, held it at 3200 K for 4.5 ps, cooled it to 1400 K in 9 ps and then to 100 K, and relaxed it. r²SCAN at 500 eV (PAW, Γ point, dipole correction) then relaxed it for up to 12 steps, towards 0.12 eV/Å. Atoms tagged 0 stayed where the potentials put them, and those tagged 2 moved as one body. The undoped stacks' and crystalline oxides' values were calculated beforehand in the DFT code, with the same PAW files. A threshold shift is the vacuum step of a blank, which is the same stack with a layer of HfO₂, less this stack's.", "check_against_measurements": "This method missed its check: for six elements, differences between mean shifts were 0.32 V off, where 0.25 was allowed and predicting no change gives 0.44. That supports a large change's direction, and not its size. The other quantities are unchecked. No measured shift was compared for Be.", "limits": "There is no silicon channel, gate metal or fixed charge, and the layer was put at the interface by hand. The potentials have no explicit long-range electrostatics. PET-MAD's energies favour large dipoles more than r²SCAN's do, so it probably exaggerates differences between layers. The slab's free faces can set its gap. The melt's height is fixed by an assumed volume for each oxide, which the added thickness mostly repeats.", "note": "This is one small glass. Its step scatters from glass to glass by 0.6 to 1.2 V, depending on the layer, so only the mean of many is a prediction. A state's shares are as the DFT code divides it among the atoms, and another division would give other shares.", "zero_of_the_shifts": "The blank only adds HfO₂ to HfO₂, which should shift nothing, yet its vacuum step lies 0.26 ± 0.05 V from that of the stack with no layer, for an unknown cause. So the zero of these shifts is unsure by about that much, and those from the blank were mostly more negative than the measured ones.", "threshold_shift_of_all_cells_V": {"mean": 0.172, "standard_error": 0.075, "cells": 128, "mean_from_the_stack_with_no_layer": 0.437}, "r2SCAN": {"vacuum_step_hafnia_less_silica_eV": -2.834, "slab_gap_eV": 3.577, "highest_filled_state_shares": {"O": 0.95, "Si": 0.05, "Hf": 0.0, "Be": 0.0, "Ta": 0.0}, "lowest_empty_state_shares": {"O": 0.38, "Si": 0.0, "Hf": 0.61, "Be": 0.0, "Ta": 0.01}, "threshold_shift_V": 1.263, "largest_force_left_eV_per_angstrom": 0.043, "dopants": {"Be": {"effective_coordination_number": 3.04, "oxygen_bond_angstrom": 1.562, "share_of_its_oxygens_on_Si": 0.67, "share_of_its_oxygens_on_Hf": 0.47}, "Ta": {"effective_coordination_number": 4.78, "oxygen_bond_angstrom": 1.929, "share_of_its_oxygens_on_Si": 0.2, "share_of_its_oxygens_on_Hf": 0.9}}, "Si_O_Si_bridges": 40, "oxygens_on_one_Si": 16, "O_O_bonds": 0}, "structure_from_the_learned_potentials": {"cell_angstrom": [10.5, 10.5, 28.0], "elements": "O Si Si O O Si Si O O Si O O O O O O Si Si O O O O O Si O O O O O Si O O Si Si Si O O O O O Si O Si O O Si O Si O O O O O O Si Si Si O Si O Si O O O O O Si Si Si O O O O O O O Hf O O Hf Hf O Hf O Hf O O Hf O O O Hf O O Hf O Hf O O Hf O O O O Hf O O O Hf Hf O O O Hf O Hf O Hf O O O Hf O Hf O Hf O O O Hf O O Hf O O Hf O Hf O O O Hf O O O O Be Ta O O Be O Be O Ta O O O Be O Be O Be", "tags": "0111011010010010000011001111000001011000110100110100011000110100110110001221211212112121121222211112112222122112222121112112211212111221221121221111111111111111111", "positions_angstrom": [[3.617, 1.126, 7.34], [0.258, 1.024, 11.509], [4.554, 4.055, 13.042], [7.972, 0.826, 10.184], [2.63, 7.328, 5.514], [4.496, 7.22, 12.758], [2.994, 1.75, 11.49], [6.095, 4.151, 5.751], [4.242, 5.607, 12.723], [1.507, 3.139, 6.136], [9.418, 0.23, 5.967], [1.343, 7.811, 9.714], [2.141, 4.634, 5.897], [0.182, 6.115, 5.959], [6.086, 2.844, 10.092], [10.441, 2.784, 5.804], [6.279, 2.517, 5.941], [1.749, 6.162, 6.29], [7.219, 9.412, 6.819], [8.988, 1.961, 7.89], [3.649, 9.428, 15.16], [6.318, 9.181, 15.941], [2.459, 2.173, 5.24], [8.832, 9.543, 6.92], [7.862, 1.856, 14.358], [3.666, 9.0, 10.104], [9.438, 8.043, 10.497], [2.638, 6.383, 15.478], [9.32, 8.074, 6.524], [2.61, 7.685, 8.609], [4.846, 8.746, 6.28], [6.202, 2.205, 7.54], [6.778, 5.261, 6.741], [9.799, 8.779, 11.891], [9.443, 6.507, 6.895], [0.002, 1.266, 9.932], [6.712, 1.176, 12.151], [1.699, 2.822, 7.731], [9.465, 6.393, 8.527], [7.808, 2.2, 5.489], [10.434, 5.938, 12.537], [5.324, 7.476, 11.364], [3.26, 8.761, 6.057], [0.161, 5.768, 10.931], [5.09, 1.649, 5.224], [9.194, 1.832, 6.266], [2.934, 1.701, 9.871], [4.965, 8.505, 15.488], [9.324, 9.931, 8.419], [9.06, 5.241, 13.085], [3.969, 6.852, 8.923], [2.619, 8.9, 7.535], [6.53, 4.688, 8.241], [9.415, 1.493, 12.316], [6.493, 2.005, 13.508], [3.077, 2.262, 8.367], [6.088, 8.315, 7.186], [6.265, 6.781, 6.696], [10.42, 6.965, 9.786], [0.498, 9.928, 11.754], [3.602, 1.123, 5.709], [1.458, 1.955, 12.018], [8.343, 5.433, 6.396], [1.749, 6.509, 7.897], [3.779, 3.063, 12.047], [10.432, 7.571, 12.825], [5.746, 3.326, 8.618], [9.176, 0.893, 9.09], [4.832, 7.905, 9.86], [5.972, 8.356, 8.819], [3.092, 10.142, 5.207], [4.138, 3.494, 8.467], [1.277, 2.761, 19.128], [0.233, 7.893, 20.77], [0.281, 9.644, 22.725], [9.023, 9.967, 15.663], [1.647, 9.643, 21.25], [9.575, 8.302, 17.538], [9.97, 2.847, 14.816], [6.896, 2.636, 21.268], [2.6, 6.725, 17.471], [5.485, 0.891, 20.78], [9.425, 4.864, 14.996], [9.084, 5.537, 18.426], [9.488, 4.387, 22.36], [8.497, 9.536, 12.395], [8.34, 9.64, 22.79], [0.397, 4.455, 18.472], [3.481, 0.344, 12.066], [8.007, 4.386, 20.982], [2.894, 4.606, 17.38], [6.896, 6.137, 21.268], [3.083, 9.641, 22.784], [8.342, 6.14, 22.79], [1.647, 2.642, 21.247], [6.268, 5.537, 18.765], [5.556, 7.571, 18.666], [2.599, 2.052, 15.76], [1.551, 8.418, 16.901], [6.899, 9.638, 21.264], [9.388, 2.906, 17.854], [6.242, 9.668, 18.934], [5.526, 2.636, 22.74], [5.48, 4.386, 20.782], [1.646, 6.143, 21.25], [2.762, 7.893, 20.966], [7.84, 4.341, 16.038], [8.011, 7.888, 20.976], [9.486, 7.889, 22.36], [5.606, 1.208, 18.633], [6.876, 2.698, 19.192], [5.482, 7.882, 20.781], [8.341, 2.636, 22.793], [9.488, 0.89, 22.359], [5.527, 6.135, 22.741], [8.94, 1.564, 16.25], [0.231, 4.392, 20.768], [7.761, 9.513, 17.325], [7.394, 7.564, 17.972], [3.207, 8.286, 12.732], [0.283, 2.642, 22.726], [2.107, 4.59, 15.216], [9.76, 6.907, 15.312], [4.229, 4.39, 22.362], [5.526, 9.639, 22.731], [4.422, 4.316, 18.799], [1.84, 10.365, 18.594], [2.764, 0.89, 20.964], [0.477, 4.752, 16.438], [4.229, 7.889, 22.362], [4.27, 0.711, 17.087], [3.927, 6.4, 19.01], [0.254, 1.056, 18.683], [2.76, 4.395, 20.966], [0.282, 6.14, 22.726], [2.266, 10.462, 16.585], [0.235, 0.896, 20.768], [4.231, 0.889, 22.36], [5.276, 1.452, 14.44], [0.451, 0.891, 16.646], [8.013, 0.889, 20.973], [7.629, 4.163, 17.972], [3.084, 2.642, 22.777], [3.084, 6.143, 22.781], [4.468, 7.754, 16.933], [6.102, 3.563, 13.169], [9.232, 2.178, 13.646], [10.389, 8.558, 15.781], [7.044, 1.136, 16.987], [3.968, 3.85, 14.586], [3.299, 9.447, 11.528], [5.215, 7.555, 14.182], [8.133, 0.412, 11.856], [4.128, 2.45, 19.215], [4.43, 2.247, 15.899], [1.245, 9.502, 14.694], [5.375, 3.41, 17.122], [1.331, 6.128, 19.002], [6.787, 1.701, 10.659], [0.969, 5.168, 13.619], [8.851, 7.039, 18.064], [8.984, 0.294, 18.301], [2.602, 9.039, 14.043]]}, "structure_after_r2SCAN": {"cell_angstrom": [10.5, 10.5, 28.0], "elements": "O Si Si O O Si Si O O Si O O O O O O Si Si O O O O O Si O O O O O Si O O Si Si Si O O O O O Si O Si O O Si O Si O O O O O O Si Si Si O Si O Si O O O O O Si Si Si O O O O O O O Hf O O Hf Hf O Hf O Hf O O Hf O O O Hf O O Hf O Hf O O Hf O O O O Hf O O O Hf Hf O O O Hf O Hf O Hf O O O Hf O Hf O Hf O O O Hf O O Hf O O Hf O Hf O O O Hf O O O O Be Ta O O Be O Be O Ta O O O Be O Be O Be", "tags": "0111011010010010000011001111000001011000110100110100011000110100110110001221211212112121121222211112112222122112222121112112211212111221221121221111111111111111111", "positions_angstrom": [[3.617, 1.126, 7.34], [0.21, 1.054, 11.495], [4.471, 4.117, 12.956], [7.955, 0.802, 10.168], [2.63, 7.328, 5.514], [4.398, 7.265, 12.702], [2.932, 1.762, 11.468], [6.095, 4.151, 5.751], [4.131, 5.656, 12.631], [1.507, 3.139, 6.136], [9.418, 0.23, 5.967], [1.34, 7.835, 9.708], [2.141, 4.634, 5.897], [0.182, 6.115, 5.959], [6.078, 2.841, 10.092], [10.441, 2.784, 5.804], [6.279, 2.517, 5.941], [1.749, 6.162, 6.29], [7.219, 9.412, 6.819], [8.988, 1.961, 7.89], [3.527, 9.549, 15.025], [6.177, 9.305, 15.818], [2.459, 2.173, 5.24], [8.832, 9.543, 6.92], [7.764, 1.992, 14.257], [3.66, 9.026, 10.062], [9.42, 8.054, 10.474], [2.537, 6.407, 15.367], [9.32, 8.074, 6.524], [2.61, 7.685, 8.609], [4.846, 8.746, 6.28], [6.202, 2.205, 7.54], [6.778, 5.261, 6.741], [9.768, 8.804, 11.857], [9.443, 6.507, 6.895], [-0.023, 1.292, 9.923], [6.653, 1.17, 12.101], [1.699, 2.822, 7.731], [9.465, 6.393, 8.527], [7.808, 2.2, 5.489], [10.383, 5.983, 12.466], [5.296, 7.521, 11.361], [3.26, 8.761, 6.057], [0.16, 5.785, 10.886], [5.09, 1.649, 5.224], [9.194, 1.832, 6.266], [2.903, 1.683, 9.86], [4.825, 8.618, 15.382], [9.324, 9.931, 8.419], [8.967, 5.348, 12.988], [3.969, 6.852, 8.923], [2.619, 8.9, 7.535], [6.53, 4.688, 8.241], [9.358, 1.514, 12.292], [6.399, 2.071, 13.398], [3.077, 2.262, 8.367], [6.088, 8.315, 7.186], [6.265, 6.781, 6.696], [10.419, 6.989, 9.755], [0.456, 9.96, 11.731], [3.602, 1.123, 5.709], [1.406, 1.984, 12.014], [8.343, 5.433, 6.396], [1.749, 6.509, 7.897], [3.704, 3.089, 12.002], [10.43, 7.609, 12.786], [5.746, 3.326, 8.618], [9.164, 0.891, 9.079], [4.822, 7.922, 9.843], [5.972, 8.356, 8.819], [3.092, 10.142, 5.207], [4.138, 3.494, 8.467], [1.11, 2.868, 19.002], [0.055, 8.0, 20.63], [0.104, 9.751, 22.585], [8.892, 10.09, 15.545], [1.47, 9.749, 21.11], [9.435, 8.416, 17.408], [9.868, 2.97, 14.725], [6.718, 2.742, 21.128], [2.452, 6.821, 17.325], [5.307, 0.997, 20.64], [9.288, 4.979, 14.896], [8.924, 5.656, 18.282], [9.31, 4.493, 22.22], [8.467, 9.541, 12.391], [8.162, 9.747, 22.65], [0.233, 4.568, 18.34], [3.399, 0.352, 12.065], [7.83, 4.492, 20.842], [2.734, 4.683, 17.288], [6.718, 6.243, 21.128], [2.905, 9.747, 22.644], [8.164, 6.246, 22.65], [1.469, 2.748, 21.107], [6.132, 5.66, 18.667], [5.409, 7.672, 18.526], [2.503, 2.176, 15.653], [1.409, 8.514, 16.765], [6.722, 9.744, 21.124], [9.222, 3.027, 17.728], [6.106, 9.774, 18.817], [5.348, 2.742, 22.6], [5.303, 4.492, 20.642], [1.468, 6.249, 21.11], [2.584, 7.999, 20.826], [7.68, 4.463, 15.905], [7.833, 7.994, 20.836], [9.308, 7.995, 22.22], [5.462, 1.302, 18.503], [6.713, 2.808, 19.064], [5.304, 7.988, 20.641], [8.163, 2.742, 22.653], [9.31, 0.996, 22.219], [5.349, 6.241, 22.601], [8.806, 1.679, 16.127], [0.053, 4.498, 20.628], [7.624, 9.62, 17.188], [7.246, 7.671, 17.82], [3.106, 8.321, 12.653], [0.106, 2.748, 22.586], [1.987, 4.602, 15.137], [9.613, 7.01, 15.223], [4.051, 4.496, 22.222], [5.348, 9.745, 22.591], [4.267, 4.415, 18.671], [1.701, 10.467, 18.454], [2.587, 0.997, 20.824], [0.344, 4.864, 16.329], [4.052, 7.995, 22.222], [4.135, 0.802, 16.971], [3.784, 6.505, 18.864], [0.114, 1.16, 18.538], [2.583, 4.501, 20.826], [0.104, 6.246, 22.586], [2.138, 10.588, 16.443], [0.058, 1.002, 20.628], [4.053, 0.995, 22.22], [5.189, 1.524, 14.338], [0.33, 1.022, 16.516], [7.835, 0.995, 20.833], [7.463, 4.273, 17.831], [2.906, 2.748, 22.637], [2.906, 6.25, 22.641], [4.303, 7.896, 16.822], [6.023, 3.627, 13.054], [9.147, 2.291, 13.558], [10.256, 8.668, 15.647], [6.89, 1.264, 16.85], [3.904, 3.934, 14.51], [3.247, 9.474, 11.46], [5.086, 7.592, 14.142], [8.092, 0.411, 11.837], [3.977, 2.551, 19.071], [4.356, 2.348, 15.785], [1.125, 9.621, 14.581], [5.264, 3.539, 17.008], [1.185, 6.225, 18.878], [6.764, 1.67, 10.605], [0.873, 5.183, 13.547], [8.699, 7.151, 17.918], [8.835, 0.418, 18.163], [2.487, 9.165, 13.902]]}, "run_times": ["melt and quench of 2 cells with the learned potential PET-MAD, 64 runs (163 atoms): 3,108 to 7,064 s each on 4 vCPUs (AMD EPYC).", "r²SCAN relaxation, 128 runs (163 atoms): 104 to 1,560 s each on 16 vCPUs (AMD EPYC, Intel Xeon).", "HSE06 single point, 4 runs (163 atoms): 369 to 661 s each on 16 vCPUs (AMD EPYC, Intel Xeon)."]}